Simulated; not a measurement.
{"formula": "Sc2SnO", "space_group": "Pnma", "property": "Mössbauer parameters", "of": {"nucleus": "119Sn"}, "method": {"name": "r²SCAN", "program": "dft", "known_error": "In our tests its isomer shifts missed 27 measured ones by 0.12 mm/s on average, and its splittings were typically a quarter off, and too large for tin(II)."}, "notes": ["The parameters are for atoms at rest. Velocities are for the γ ray of 23.87 keV. The splitting has the sign of eQVzz, for the excited level's tabulated quadrupole moment Q of −132 mb (Stone, IAEA, INDC(NDS)-0833, 2021).", "The hyperfine field rests on the calculated magnetic order, leaves out its orbital and dipolar parts, and isn't given as a value. At Sb in Pd₂MnSb it was 15% too large (Phys. Rev. C 13, OSTI 7362589).", "The isomer shift is against CaSnO₃ or SnO₂, from the density at the nucleus by a straight line that is fitted to the measured shifts of 27 sites. How well it ranks similar crystals hasn't been tested.", "Spin–orbit coupling is left out, which can move the gradients at and beside Sn. In our tests it moved some heavy elements' by next to nothing, and Bi's in Bi₂Se₃ by over half.", "The gradients are those of the magnetic state, whose order, uneven filling of the orbitals or slight distortion can give a site a gradient or an asymmetry that the structure's symmetry forbids.", "Where the asymmetry is near 1, the signs and Vzz's axis say little."], "caution": "The crystal's structure or ground state is in some doubt; see the notes after the results.", "values": {"sites": {"Sn": {"isomer_shift_mm_per_s": 1.92, "quadrupole_splitting_mm_per_s": -2.0, "Vzz_1e21_V_per_m2": 21.5, "asymmetry": 0.87, "Vzz_axis": "along b", "contact_hyperfine_field_T": null}}}, "structure": {"cell": {"a": 9.743, "b": 3.442, "c": 9.284}, "sites": [["Sc", "4c", 0.0724, 0.25, 0.1949], ["Sc", "4c", 0.1241, 0.25, 0.5634], ["Sn", "4c", 0.1891, 0.25, 0.8794], ["O", "4c", 0.487, 0.25, 0.1086]], "relaxed_in": "r²SCAN", "starting_structure": "a calculated one from the Alexandria database"}, "ground_state": {"method": "r²SCAN", "program": "dft", "energy_above_hull_meV_per_atom": 95, "magnetic_order": "ferromagnetic"}, "notes_on_the_results": {"notes": ["At Sn the calculation gives a contact hyperfine field of −1.8 T, counted as positive along the crystal's net spin moment.", "By Löwdin's projections, Sn's valence shell holds 1.50 s and 3.41 p electrons, of which the p orbital along the axis of Vzz holds 0.91 electrons, and the two across it 1.25 each on average. These counts move charge from anions to cations, so they compare only between sites with like neighbours, and to about 0.03 electron. In our tests such counts followed large changes of a gradient, but not always those of about 10%. In a few test crystals an s electron was worth about +3.6 mm/s of shift, and a p electron −0.4.", "The remaining notes are on the crystal's structure and ground state.", "DFT often gives a metal weak moments that the real one lacks, so this one's may not be real."]}, "run_times": {"this_property": ["r²SCAN single point with electric field gradients, 2 runs (16 atoms, spin-polarised): 62 s (288 k-points) and 88 s (600 k-points) on 16 vCPUs (AMD EPYC).", "r²SCAN single point (16 atoms, 288 k-points, spin-polarised): 64 s on 16 vCPUs (AMD EPYC).", "Together these used 57 vCPU-minutes."]}}